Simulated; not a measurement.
{"formula": "TlMgF5", "space_group": "C2/c", "property": "refractive index and optical absorption", "method": {"name": "r²SCAN by independent particles, moved to HSE06's gap, without excitons, local fields, phonons or spin–orbit coupling", "program": "dft", "known_error": "In our tests on 54 crystals with direct gaps over 1.2 eV, it missed the refractive index measured below the gap by 3% on average, while Abbe numbers were about a quarter too high, and absorption near the edge was often only half the measured."}, "notes": ["If p, d or f levels of Tl form a band edge, spin–orbit coupling mixes them, which can brighten a weak or forbidden transition, though not one that parity forbids, and can shrink the spread between polarisations.", "The onsets rest on HSE06's gap, which is too narrow in such halides, and leave out excitons, which lower a real edge and so take back part of that error. In our tests on five, that gap lay from 1.5 eV under the measured edge of absorption to 0.3 above it.", "The remaining notes are on the crystal's structure and ground state.", "The gap of a halide in r²SCAN is typically 25 to 35% too narrow, by our tests."], "values": {"refractive_index_at_long_wavelengths": 1.51, "electronic_permittivity": 2.29, "refractive_index_at_589_nm": 1.53, "refractive_index_at_589_nm_by_polarisation": {"along b": 1.51, "at 8° from c": 1.52, "nearly perpendicular to the bc plane": 1.55}, "birefringence_at_long_wavelengths": 0.041, "birefringence_at_589_nm": 0.044, "abbe_number": 49, "onset_of_direct_absorption_at_1_per_μm_eV": 5.56, "onset_above_band_gap_eV": 0.32, "onset_of_direct_absorption_at_10_per_μm_eV": 6.03, "direct_absorption_at_589_nm_per_μm": 0, "efficiency_of_an_ideal_solar_cell_0.5_μm_thick_by_direct_absorption_percent": 0.0}, "structure": {"cell": {"a": 8.838, "b": 6.479, "c": 7.466, "beta": 114.61}, "sites": [["Tl", "4e", 0, 0.445, 0.25], ["Mg", "4a", 0, 0, 0], ["F", "4e", 0, 0.0912, 0.25], ["F", "8f", 0.0216, 0.3033, 0.9679], ["F", "8f", 0.2426, 0.0447, 0.6301]], "relaxed_in": "r²SCAN", "starting_structure": "a calculated one from the Alexandria database"}, "ground_state": {"method": "r²SCAN", "program": "dft", "energy_above_hull_meV_per_atom": 23, "magnetic_order": "none"}, "notes_on_the_results": {"notes": ["Every transition is moved up by 1.40 eV, which makes the least direct gap 5.26 eV, as in HSE06. The band gap in HSE06 is 5.24 eV, and without phonons nothing is absorbed between the two.", "The transition across r²SCAN's least direct gap, at Γ, is forbidden or nearly so: its Kane energy 2|p|²/m is under 0.01 eV. The first transition at that point whose mean Kane energy is 1 eV or more lies 0.33 eV higher.", "Some polarisation reaches 1 per μm at 5.53 eV, and at 5.64 eV all of them do, a spread of 0.11 eV. The first polarisation lies nearly perpendicular to the ab plane and the last nearly perpendicular to the bc plane, 70° apart.", "Up to 12 eV, the mean ε₂, smoothed by 0.1 eV, has peaks of 1.4 at 7.4 eV and 2.0 at 9.2 eV."]}, "run_times": {"this_property": ["HSE06 single point with band energies (14 atoms, 45 k-points, bands at 6 k-points): 12 s on 16 vCPUs (AMD EPYC).", "r²SCAN single point with independent-particle optics (14 atoms, 98 k-points, 101 bands, k·p interpolation between the k-points): 28 s on 4 vCPUs (AMD EPYC).", "r²SCAN single point with independent-particle optics (14 atoms, 98 k-points, 1 k-point for the optics, 25 empty bands): 10 s on 4 vCPUs (AMD EPYC).", "Together these used 5.7 vCPU-minutes."]}}